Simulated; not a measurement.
{"formula": "MnGa4", "space_group": "Im-3m", "property": "barrier to an atom's migration", "of": {"atom": "Ga", "mechanism": "interstitial", "path": "the easiest"}, "method": {"name": "r²SCAN in a supercell, on paths from nudged elastic bands in the learned potential PET-OMat", "program": "The DFT code, with UPET 0.3.1 and ASE 3.30 for the paths"}, "notes": ["The barrier is the least energy, above the lowest form of one isolated interstitial, at which the hops that were found join into an endless path. The energy to make the interstitial, its binding to other defects, and zero-point motion are left out.", "The supercell has 80 atoms and repeats every 11.1 Å, with the crystal's lattice held. The interstitial is neutral, since the crystal is a metal.", "The potential's own figures, the hops' lengths and the size corrections come from structures that the learned potential PET-OMat relaxed and DFT didn't. The potential was trained on PBE.", "Each energy has its own size correction, for the strain between the defect and its periodic copies, which the potential finds in a cell of 320 atoms.", "The search follows a limited number of forms and hops, and can miss a lower path.", "Fixed settings of the search for hops, unless a run says otherwise: BFGS relaxes the defect's forms to 0.015 eV/Å or for 150 steps, whichever comes first. Each hop is first relaxed halfway along, in up to 5 of the roomiest ways past the atoms in between. Only hops that may bear on a barrier, and a few more, get a band, by one of those ways. Another way gets one only if its middle lies below that band's top, so a lower way can be missed. A band starts with 5 to 9 images between its ends, and has springs of 1 eV/Å² and the improved tangent. FIRE moves it to 0.3 eV/Å or for 25 steps, and then, with its top image climbing and looser limits for the others, to 0.04 eV/Å or for 80 steps. A band that passes a resting place is split there. A top image that hasn't settled is then moved on its own, by BFGS. A hop is given up if its ends relax to other places, if over 0.12 eV/Å is left on its top image, or if an atom jumps over 2.2 Å between images. In a larger cell BFGS relaxes each form and saddle to 0.01 eV/Å or for 110 steps, with a saddle kept from moving along its band. Any band still running 120 minutes into the search is stopped, and so is any relaxation at 180 minutes.", "Fixed settings of DFT's correction of a hop: it takes up to 10 quasi-Newton steps, which start from the potential's force constants and move no atom over 0.2 Å. They end once the next is predicted to change the energy by under 0.02 eV, or 0.06 after the last that is allowed, and that change is added. A saddle whose first forces reach 0.15 eV/Å (rms) is also tested by a step off it, if any step is left.", "The remaining notes are on the crystal's structure and ground state.", "r²SCAN can give a metal moments that are too large, or that the real one lacks, and can choose the wrong order."], "caution": "Some of these results are doubtful; see the notes after them.", "values": {"barrier_eV": 0.43, "path_crosses_the_crystal": "in all three directions", "hops_calculated_in_DFT": [{"between": "two like interstitial sites", "atoms_move_by_Å": [2.41, 2.41], "saddle_above_the_lowest_form_eV": 0.43}], "neighbours_of_the_atom_that_moves_farthest": {"at_the_limiting_saddle": "4 Ga at 2.43 to 2.57 Å and 2 Mn at 2.53 to 2.90 Å", "nearest_other_atom_there": "Ga at 2.89 Å", "nearest_Ga_when_it_is_on_its_lattice_site": "6 at 2.78 Å"}, "size_correction_in_the_barrier_eV": -0.08, "by_the_learned_potential_alone": {"barrier_eV": 0.33, "energies_along_the_limiting_hop_without_size_correction_eV": [0.0, 0.19, 0.36, 0.42, 0.35, 0.16, 0.0], "limiting_hop_bows_by_Å": 0.3}}, "structure": {"cell": {"a": 5.569}, "sites": [["Mn", "2a", 0, 0, 0], ["Ga", "8c", 0.25, 0.25, 0.25]], "relaxed_in": "r²SCAN", "starting_structure": "a calculated one from the Materials Project"}, "ground_state": {"method": "r²SCAN", "program": "dft", "energy_above_hull_meV_per_atom": 0, "magnetic_order": "antiferromagnetic"}, "notes_on_the_results": {"notes": ["As the potential relaxes it, without DFT, the interstitial is at (0.00, 0.00, 0.50), with 8 Ga at 2.61 Å and 2 Mn at 2.66 Å.", "The supercell's net moment is 0.6 μB with the interstitial at rest, and 0.0 at the saddle. Each was started from one pattern of spins, and other states of the spins or orbitals, which weren't searched, could shift the barrier.", "On the potential's interstitial and saddle, r²SCAN found forces of 0.14 eV/Å (rms). Relaxing them in r²SCAN moved atoms by up to 0.10 Å. That took 1 step for the interstitial and 1 step for the saddle.", "Of 5 candidate hops, the potential has a finished band for 4. With no correction for the cell's size, it has the limiting hop's top at 0.42 eV. The lowest hops that this calculation left to the potential are one of 2.78 Å along ⟨100⟩, with its top at 0.52 eV; one in which 2 atoms move together, by 2.40 and 2.40 Å, at 0.53 eV; another in which 2 atoms move together, by 2.40 and 2.40 Å, at 0.53 eV.", "To the potential this lattice is squeezed, with a mean pressure of 2.1 GPa, which can shift its own values. PET-OMat takes no spins as input, and learned mostly from parallel ones.", "In the supercell the potential has 0.42 eV for the saddle that limits its own easiest path, and on the same structures, with no atom moved, a second potential, MACE-MPA-0, has 0.43 eV."]}, "run_times": {"this_property": ["The learned potential PET-OMat, relaxations and nudged elastic bands for an interstitial's hops, then single points of the smaller cell in MACE-MPA-0 (81 atoms, at least 4 paths, minima and saddles relaxed again with 321 atoms): 96 s on 16 vCPUs (Intel Xeon).", "The learned potential PET-OMat, finite-difference Hessian to precondition DFT's steps, 2 runs (81 atoms): 57 to 59 s each on 4 vCPUs (AMD EPYC).", "r²SCAN single point, 4 runs (81 atoms, 54 k-points, spin-polarised): 2.1 to 7.1 min each on 16 vCPUs (AMD EPYC), summing to 19 min.", "Together these used 5.6 vCPU-hours."]}}